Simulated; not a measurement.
{"formula": "BaRuIrSi2", "space_group": "I-4m2", "property": "plasma frequency and Fermi velocity", "method": {"name": "r²SCAN", "program": "The DFT code and BoltzTraP2 26.3.1", "known_error": "In our tests on 28 metals, its plasma frequencies missed the measured ones by 13% in the median and were mostly too high, most of all in the magnets Fe and FeSn, at 1.7 and 2.6 times the measured."}, "notes": ["BoltzTraP2 interpolated the bands from 187 irreducible k-points. The sums over the Fermi surface are at 300 K, without spin–orbit coupling. The plasma frequency is Drude's, unscreened. All electrons are taken to have one mean free path λ, which isn't calculated. Correlations that make electrons heavier are left out."], "structure": {"cell": {"a": 4.206, "c": 11.516}, "sites": [["Ba", "2a", 0, 0, 0], ["Ru", "2c", 0, 0.5, 0.25], ["Ir", "2d", 0, 0.5, 0.75], ["Si", "4e", 0, 0, 0.3431]], "relaxed_in": "r²SCAN", "starting_structure": "a calculated one from the Alexandria database"}, "values": {"plasma_frequency_eV": 3.61, "rms_fermi_velocity_1e5_m_per_s": 5.54, "resistivity_times_mean_free_path_1e-16_ohm_m2": 21.4, "lowest_plasma_frequency_eV": 3.12, "highest_plasma_frequency_eV": 4.44, "resistivity_times_mean_free_path_along_best_axis_1e-16_ohm_m2": 13.8, "resistivity_times_mean_free_path_along_worst_axis_1e-16_ohm_m2": 29.5}, "ground_state": {"method": "r²SCAN", "program": "dft", "energy_above_hull_meV_per_atom": 19, "magnetic_order": "none"}, "notes_on_the_results": {"notes": ["The plasma frequency is 3.12 eV in the ab plane and 4.44 along c, with a root mean square of 3.61. On their own k-mesh, these sums have 0.33 states per eV and atom at the Fermi level.", "The resistivity times λ is 29.5 × 10⁻¹⁶ Ω m² in the ab plane and 13.8 along c, with a harmonic mean of 21.4."]}, "run_times": {"this_property": ["r²SCAN single point with band energies, 3 runs (5 atoms, 512 k-points): from 14 s (bands at 87 k-points) to 36 s (bands at 320 k-points) on 4 vCPUs (AMD EPYC), summing to 68 s.", "BoltzTraP2, band interpolation and Boltzmann transport, 2 runs (5 atoms, 4 bands): 5 s (87 irreducible k-points) and 5 s (187 irreducible k-points) on 4 vCPUs (Intel Xeon).", "Together these used 5.2 vCPU-minutes."]}}